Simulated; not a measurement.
{"formula": "Na4CrIr3S8", "space_group": "R-3m", "property": "effective masses", "method": {"name": "r²SCAN without spin–orbit coupling or phonons, as the bare bands' conductivity masses, averaged over each edge's carriers at 300 K", "program": "The DFT code and BoltzTraP2 26.3.1", "known_error": "We have no test on magnets, whose masses depend strongly on the functional."}, "notes": ["A carrier's mass is the harmonic mean over directions.", "The distance to the next band is the least at one k-point, among the states within 0.1 eV of the edge.", "The masses are averaged over magnetic domains.", "Spin–orbit coupling on its heavy atoms can change the masses markedly.", "The moments are held in their order, which a real crystal may have lost at 300 K. Another order, even of nearly the same energy, can halve or double a heavy mass.", "The calculated cell is nearly 8 copies of a smaller one. That folds the bands, so the next band can be the same one, brought from another wavevector.", "The remaining notes are on the crystal's structure and ground state.", "A non-collinear magnetic order, of which none was calculated, may be lower.", "r²SCAN can choose the wrong magnetic order, or give one to a crystal that really has none."], "caution": "Some of these results are doubtful; see the notes after them.", "values": {"electron_mass_mₑ": 0.83, "electron_masses_by_direction_mₑ": {"in the ab plane": 0.7, "along c": 1.4}, "electron_density_of_states_mass_mₑ": 1.4, "effective_density_of_conduction_states_at_300_K_per_cm3": 4.4e+19, "distance_to_the_next_conduction_band_of_its_spin_eV": 0.05, "hole_mass_mₑ": 1.6, "hole_masses_by_direction_mₑ": {"in the ab plane": 1.7, "along c": 1.4}, "hole_density_of_states_mass_mₑ": 3.5, "effective_density_of_valence_states_at_300_K_per_cm3": 1.7e+20, "distance_to_the_next_valence_band_of_its_spin_eV": 0.0}, "structure": {"cell": {"a": 7.235, "c": 18.867}, "sites": [["Na", "3a", 0, 0, 0], ["Na", "9e", 0.5, 0, 0], ["Cr", "3b", 0, 0, 0.5], ["Ir", "9d", 0.5, 0, 0.5], ["S", "6c", 0, 0, 0.2287], ["S", "18h", 0.1647, 0.8353, 0.1018]], "relaxed_in": "r²SCAN", "starting_structure": "a calculated one from the Alexandria database"}, "ground_state": {"method": "r²SCAN", "program": "dft", "energy_above_hull_meV_per_atom": 28, "magnetic_order": "antiferromagnetic"}, "notes_on_the_results": {"notes": ["Two bands of one spin meet at the valence top, to within 5 meV.", "The gap of these bands, 1.25 eV, is well under HSE06's, 2.10, but HSE06 can overstate the gaps of such compounds, so either may be the nearer.", "The remaining notes are on the crystal's structure and ground state.", "Without a U, the gap in r²SCAN of a compound with moments on an open d shell can be several times too narrow."]}, "run_times": {"this_property": ["r²SCAN single point with band energies, 6 runs (32 atoms, 100 k-points, spin-polarised): from 1.7 min (bands at 217 k-points) to 4.4 min (bands at 320 k-points) on 16 vCPUs, summing to 17 min.", "BoltzTraP2, band interpolation and Boltzmann transport (32 atoms, 28 bands, 589 irreducible k-points): 31 s on 4 vCPUs (AMD EPYC).", "Together these used 4.5 vCPU-hours."]}}